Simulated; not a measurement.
{"formula": "Sc3Mn2PdGe3", "space_group": "Amm2", "property": "relaxed structure and formation energy", "method": {"name": "r²SCAN", "program": "dft", "known_error": "On magnetic metals in our tests, it missed measured formation enthalpies by 0.08 eV per atom and volumes by 2% on average. Its competing phases and elements may have used any of our builds. Put on one zero, their energies agreed within 0.13 meV per atom in nine of ten, but about one magnetic run in fifty ended in another state."}, "notes": ["A learned potential took the relaxation's first steps, and DFT finished it. No distortion of lower symmetry was looked for, except any that an order of spins or orbitals brings, so the crystal may be unstable against one.", "The hull is built from a list of measured and predicted phases of these elements, in the same method. Most of those were relaxed by a learned potential and then loosely by DFT, which in a few left the potential's cell as it was.", "In our tests the cohesive energies of 22 transition metals missed by 0.4 eV per atom on average, and a compound carries its elements' errors in proportion.", "The states at the Fermi level are averaged over about 0.1 eV.", "A label such as Sc1 counts that element's sites, in the structure's order.", "Our list of phases has no other structure of this formula, so none was compared.", "r²SCAN can give a metal moments that are too large, or that the real one lacks, and can choose the wrong order."], "structure": {"cell": {"a": 3.98, "b": 11.641, "c": 6.713}, "sites": [["Sc", "2a", 0, 0, 0], ["Sc", "4d", 0, 0.2083, 0.3588], ["Mn", "4e", 0.5, 0.1202, 0.6929], ["Pd", "2b", 0.5, 0, 0.3211], ["Ge", "2a", 0, 0, 0.5761], ["Ge", "4e", 0.5, 0.1692, 0.0686]], "relaxed_in": "r²SCAN", "before_relaxation": {"source": "a calculated one from the Open Quantum Materials Database", "space_group": "Amm2", "cell": {"a": 3.934, "b": 11.508, "c": 6.73}, "sites": [["Sc", "2a", 0, 0, 0], ["Sc", "4d", 0, 0.2085, 0.3655], ["Mn", "4e", 0.5, 0.1186, 0.7014], ["Pd", "2b", 0.5, 0, 0.3335], ["Ge", "2a", 0, 0, 0.5908], ["Ge", "4e", 0.5, 0.1703, 0.0724]]}}, "values": {"formation_energy_eV_per_atom": -0.801, "energy_above_hull_meV_per_atom": 0, "cohesive_energy_eV_per_atom": 4.61, "band_gap_eV": 0.0, "states_at_fermi_level_per_eV_per_atom": 0.36, "unenhanced_sommerfeld_coefficient_mJ_per_K2_per_mol_of_atoms": 0.86, "density_g_per_cm3": 6.08, "volume_Å3_per_atom": 17.28, "magnetic_order": "antiferromagnetic", "kind_of_order_is_decided_in_this_method": true, "net_moment_μB_per_formula_unit": 0.0, "dimensions_of_bonding": 3, "is_polar": true, "nearest_neighbours_Å": {"Mn–Ge": 2.56, "Pd–Ge": 2.6, "Sc–Ge": 2.82}, "neighbours": {"Sc1": "5 Ge (4 at 2.84 and 1 at 2.85 Å), 2 Pd at 2.93 Å, 4 Mn at 3.19 Å and 4 Sc (2 at 3.42 and 2 at 3.53 Å)", "Sc2": "5 Ge (4 at 2.82 and 1 at 2.83 Å), 4 Mn (2 at 3.03 and 2 at 3.17 Å), 2 Pd at 3.15 Å and 4 Sc (1 at 3.42, 2 at 3.49 and 1 at 3.53 Å)", "Mn": "4 Ge (2 at 2.56 and 2 at 2.59 Å), 1 Mn at 2.80 Å, 1 Pd at 2.86 Å and 6 Sc (2 at 3.03, 2 at 3.17 and 2 at 3.19 Å)", "Pd": "4 Ge (2 at 2.60 and 2 at 2.62 Å), 2 Mn at 2.86 Å and 6 Sc (2 at 2.93 and 4 at 3.15 Å)", "Ge1": "4 Mn at 2.56 Å, 2 Pd at 2.62 Å and 3 Sc (2 at 2.83 and 1 at 2.85 Å)", "Ge2": "2 Mn at 2.59 Å, 1 Pd at 2.60 Å and 6 Sc (4 at 2.82 and 2 at 2.84 Å)"}, "shortest_distances_of_other_pairs_Å": {"Ge–Ge": 3.85, "Pd–Pd": 3.98}, "lowest_mixture_of_other_formulas": [{"formula": "ScMnGe", "space_group": "Pnma", "share_of_atoms": 0.667, "formation_energy_eV_per_atom": -0.687, "structure_is_by_analogy": true}, {"formula": "ScPdGe", "space_group": "P-62m", "share_of_atoms": 0.333, "formation_energy_eV_per_atom": -0.973, "structure_is_from": "the Materials Project"}], "energy_above_that_mixture_meV_per_atom": -19}, "notes_on_the_results": {"notes": ["The formation energy is relative to hcp Sc (ferromagnetic in r²SCAN, unlike the real metal; the moments lower that metal by about 40 meV per Sc atom), antiferromagnetic δ-Mn (lower in r²SCAN than its usual form), fcc Pd (ferromagnetic in r²SCAN, unlike the real metal; the moments lower that metal by about 10 meV per Pd atom) and diamond Ge.", "The relaxed crystal is itself among the listed phases, one from OQMD."]}, "run_times": {"relaxation_and_ground_state": ["The learned potential PET-OMat, first guess at the structure, which DFT may not use (9 atoms): 8 s on 4 vCPUs (Intel Xeon).", "r²SCAN single point, 4 runs (9 atoms, spin-polarised): from 15 s (60 k-points) to 39 s (360 k-points, light settings) on 4 vCPUs (AMD EPYC), summing to 2.0 min.", "r²SCAN single point, 10 runs (spin-polarised): from 14 s (9 atoms, 300 k-points, light settings) to 54 s (18 atoms, 270 k-points) on 16 vCPUs (AMD EPYC), summing to 4.4 min.", "r²SCAN relaxation, 4 runs (spin-polarised): from 27 s (9 atoms, 240 k-points, 6 steps) to 54 s (18 atoms, 144 k-points, 5 steps) on 16 vCPUs (AMD EPYC), summing to 2.7 min.", "r²SCAN single point with band energies (18 atoms, 270 k-points, bands at 150 k-points, spin-polarised): 2.2 min on 16 vCPUs (AMD EPYC).", "Together these used 2.6 vCPU-hours."]}}